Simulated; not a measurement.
{"defect": "a vacancy of O", "place": "2.0 Å into the amorphous ZrO₂ from interface 1, amorphous ZrO₂ under amorphous Al₂O₃", "stack": "amorphous ZrO₂ on amorphous Al₂O₃", "series": ["the vacancy at site 48 in a stack of amorphous HfO₂ on amorphous Al₂O₃, and in stacks made from the same glass, by the share of Zr among Hf and Zr"], "model": "The clean cell has 250 atoms and is 11.0 × 11.0 Å in the plane. It repeats 12 Å of amorphous ZrO₂ and 11 Å of amorphous Al₂O₃, with no vacuum. The periodic stack has 12 Å of amorphous ZrO₂ and 11 Å of amorphous Al₂O₃, with two abrupt interfaces and no hydrogen. Both glasses were melted and quenched together, with walls to keep their cations from mixing, on the learned potential NEP89, and then annealed on the learned potential PET-MAD, while a restraint kept the layers from polarising along the normal. This one was chosen from 8 that r²SCAN relaxed, by their energies, gaps, built-in fields and odd coordinations. It was made with Hf, of which Zr then replaced all. r²SCAN aged it by keeping whichever of 294 local disturbances lowered it, and relaxed its atoms and its period at a fixed area. The glass rearranged a little on that replacement, with atoms moving by up to 1.3 Å. It is one model of many possible local structures.", "method": "Plane-wave PAW DFT in our DFT code, with waves that fade out about a cutoff of 510 eV and end at 561, the one k-point (¼, ¼, ¼) and 0.01 eV of Gaussian smearing. The meta-GGA r²SCAN and the screened hybrid HSE06 each relaxed all the atoms, at a fixed lattice. The learned potential PET-MAD, which knows no charge, relaxed 34 starts near this site and proposed 4 forms. Rough neutral single points, and then the relaxed states' orbitals, suggested which charges could be stable with the Fermi level between about -0.2 and 5.4 eV on HSE06's scale below. No charge past ±4 was tried, nor past ±2 in a cell that differs from the clean one only by an O atom or an added H. r²SCAN relaxed the likeliest forms, and some that were built by rule, with the charge +2, +1, 0, −1 or −2. In each charge that it held, it also relaxed any new form among the lowest two that another learned potential found from those forms and 32 or more distortions. That search had two rounds, whose starts and forms are counted together, repeats included. The second had more and other distortions, and handed up to twice as many forms to r²SCAN. HSE06 relaxed the lowest of them and further starts, with the charge +2, +1, 0, −1 or −2. Each charge's lowest state was then solved again, in every functional, with a free spin and a search for lower electronic states. A charge counts only if it stays at the defect. Its periodic images are removed by this study's own solution of Komsa and Pasquarello's model, with a Gaussian charge and a fitted dipole between layers of calculated permittivity, lined up at the far atoms. As a check, HSE06 relaxed each state again in a cell of twice the area, without that search. A layer's band edges are calculated apart, in the same functional on a k-mesh, and lined up by the potential at its inner atoms. They are the bulk material's, and lack a thin layer's confinement, though a monolayer's are those of the lone sheet. A crystal's have r²SCAN's shift from spin–orbit coupling, which nothing else has, and a glass's lie in the tails of its bands. No energy has vibrations or temperature.", "known_errors": "Against 10 measured levels of dangling bonds at Si and SiC under SiO₂, HSE06 was 0.58 eV off on average (28% of the gap). That failed our check, as it did no better between like cases than predicting no change. On Si its +1/0 levels were on average 0.31 eV too low (28%), and its 0/−1 levels 0.13 eV too high (12%). On SiC those of a C adatom over a second-layer C, which may not be the measured centre, were 2.01 eV too high (62%). Against 46 measured levels of main-group defects in bulk crystals, placed in the middle of such stacks' channels, HSE06 gave a value for 43, and was 0.13 eV off on average (7% of the gap). That missed our marks, but beat predicting no change between like cases. Against 24 measured levels of transition metals placed likewise, HSE06 was 0.18 eV off on average (13% of the gap). That passed our check. Against 9 measured levels in insulators, which are less surely assigned, HSE06 gave a value for 7, and was 0.54 eV off on average (8% of the insulator's calculated gap), mostly too low. That missed our marks, but beat predicting no change between like cases. Against 36 measured valence offsets at insulators, HSE06 was 0.73 eV off on average (36% of their size), mostly too low. That missed our marks, but beat predicting no change between like cases. HSE06's isotropic hyperfine couplings were a median of 22% from 9 measured ones. That missed our marks, but beat predicting no change between like cases. A 4×4 k-mesh moved r²SCAN's formation energies of seven defects by up to 0.03 eV (about 1%) in a stack on Si that is 12 Å wide, and a Si vacancy's by 0.18 eV (about 5%) in one of 11 Å. The search for forms had one round unless the method says two, and it can miss a lower one, above all in a glass. After one round, a harder search put some charge over 0.1 eV lower in r²SCAN in 18 of 70 random defects, by 0.55 eV on average (19% of those formation energies) and up to 1.3. After two, a third round did so in 8 of 50 others, by 0.47 eV on average (23% of those formation energies) and up to 1.0. A state with fewer than two unpaired electrons had our DFT code's light search for lower electronic states, and its standard one lowered none of 180 such states. In 139 defects, VASP's r²SCAN levels on the same structures differed by 0.02 eV on average (0.8% of the first layer's HSE06 gap).", "notes": ["In HSE06 the search found a lower electronic state for charge −2, whose energy is given without a relaxation of its own.", "In HSE06's charge +2 every held start rebonded, so that the defect left the site at which it was made, or spread into the glass. A level to a charge that stayed includes that rearrangement, which needn't be undone when the carrier returns.", "In r²SCAN charge +1 lies 0.30 eV lower, by its relaxation alone, once the defect has moved to a site nearby, which isn't counted here.", "In charge 0 the atoms ended in different forms in HSE06 and r²SCAN, so part of their difference is one of structure.", "A cell of twice the area moves HSE06's energy of charge +2 by -1.06 eV, −1 by -0.18 eV and −2 by -0.30 eV, so the values aren't converged to better than that.", "In a cell of twice the area, charge +2 and −2 relaxed to other bonds, which is part of its change there.", "No vacancy was annealed. An ionic glass can close up around an ionised one, so charge +2 may reach lower forms, which would raise its levels. In two bulk cells of amorphous IGZO, anneals gained 0.5 to 0.9 eV, though much of that may have been the glass's own ageing.", "A level within about 1 eV of an edge of amorphous ZrO₂ may be that of a carrier which the glass traps by itself, beside the defect."], "conventions": "Edges, levels and orbitals count from each functional's own valence edge of amorphous ZrO₂, where that layer comes nearest to the defect. A formation energy has the Fermi level there, and exchanges atoms with O₂ molecules. Atoms keep their numbers in the clean stack. The near atoms' places count from the defect's centre, with z across the layers. Each is at its periodic image nearest that, so a bond may cross the cell's edge. An IAO charge is an atom's charge in our DFT code's intrinsic atomic orbitals. A distortion includes any shift of whole layers against each other, which so small a cell can exaggerate.", "the_site_in_the_clean_stack_in_HSE06": {"atoms": [{"atom": "O48", "bonds_angstrom": ["Zr 2.006", "Zr 2.132", "Zr 2.204"], "bond_angles_degrees": [97.6, 104.3, 123.9], "iao_charge": -0.79}], "distances_between_its_neighbours_angstrom": [3.17, 3.42, 3.65]}, "band_edges_eV": {"HSE06": {"amorphous ZrO₂": {"valence": 0.0, "conduction": 5.06}, "amorphous Al₂O₃": {"valence": -0.04, "conduction": 5.4}}, "HISS": {"amorphous ZrO₂": {"valence": 0.0, "conduction": 5.85}, "amorphous Al₂O₃": {"valence": -0.11, "conduction": 6.39}}, "TASK": {"amorphous ZrO₂": {"valence": 0.0, "conduction": 4.67}, "amorphous Al₂O₃": {"valence": 0.03, "conduction": 6.15}}, "r²SCAN": {"amorphous ZrO₂": {"valence": 0.0, "conduction": 3.99}, "amorphous Al₂O₃": {"valence": 0.05, "conduction": 4.42}}}, "lowest held charges as the Fermi level rises through the gap of amorphous ZrO₂": {"HSE06": ["+2", "0", "−1", "−2"], "HISS": ["+2", "0", "−1", "−2"], "TASK": ["+2", "0", "−1", "−2"], "r²SCAN": ["+2", "0", "−1"]}, "charge_transition_levels": [{"charges": "+2/+1", "eV": {"HSE06": 4.38, "HISS": 5.08, "r²SCAN": 3.51}, "against amorphous ZrO₂": {"in the gap": ["HSE06", "HISS", "r²SCAN"]}, "in_HSE06": {"both_charges_can_be_the_lowest": false, "mass_weighted_distortion_angstrom_root_u": 15.7, "note": "The two charges differ in their bonds, so the distortion and any relaxation energy include that rebonding, which may have a barrier.", "from the edges of amorphous ZrO₂, eV": {"over_valence": 4.38, "under_conduction": 0.68}, "from the edges of amorphous Al₂O₃, eV": {"over_valence": 4.42, "under_conduction": 1.01}, "at the fixed atoms of charge +2": {"vertical_level_eV": 5.01}, "at the fixed atoms of charge +1": {"vertical_level_eV": 2.5}, "eV in a cell of twice the area": 5.39}}, {"charges": "+2/0", "eV": {"HSE06": 4.3, "HISS": 4.9, "TASK": 3.91, "r²SCAN": 3.51}, "against amorphous ZrO₂": {"in the gap": ["HSE06", "HISS", "TASK", "r²SCAN"]}, "in_HSE06": {"both_charges_can_be_the_lowest": true, "mass_weighted_distortion_angstrom_root_u": 17.1, "note": "The two charges differ in their bonds, so the distortion and any relaxation energy include that rebonding, which may have a barrier.", "from the edges of amorphous ZrO₂, eV": {"over_valence": 4.3, "under_conduction": 0.77}, "from the edges of amorphous Al₂O₃, eV": {"over_valence": 4.34, "under_conduction": 1.1}, "eV in a cell of twice the area": 4.82}}, {"charges": "+1/0", "eV": {"HSE06": 4.21, "HISS": 4.73, "r²SCAN": 3.51}, "against amorphous ZrO₂": {"in the gap": ["HSE06", "HISS", "r²SCAN"]}, "in_HSE06": {"both_charges_can_be_the_lowest": false, "mass_weighted_distortion_angstrom_root_u": 9.0, "note": "The two charges differ in their bonds, so the distortion and any relaxation energy include that rebonding, which may have a barrier.", "from the edges of amorphous ZrO₂, eV": {"over_valence": 4.21, "under_conduction": 0.86}, "from the edges of amorphous Al₂O₃, eV": {"over_valence": 4.25, "under_conduction": 1.19}, "at the fixed atoms of charge +1": {"vertical_level_eV": 5.14, "relaxation_energy_eV": 0.93}, "at the fixed atoms of charge 0": {"vertical_level_eV": 3.06, "relaxation_energy_eV": 1.14}, "eV in a cell of twice the area": 4.25}}, {"charges": "0/−1", "eV": {"HSE06": 4.59, "HISS": 5.27, "TASK": 3.96, "r²SCAN": 3.69}, "against amorphous ZrO₂": {"in the gap": ["HSE06", "HISS", "TASK", "r²SCAN"]}, "in_HSE06": {"both_charges_can_be_the_lowest": true, "note": "The two charges differ in their bonds, so the distortion and any relaxation energy include that rebonding, which may have a barrier.", "from the edges of amorphous ZrO₂, eV": {"over_valence": 4.59, "under_conduction": 0.48}, "from the edges of amorphous Al₂O₃, eV": {"over_valence": 4.63, "under_conduction": 0.81}, "eV in a cell of twice the area": 4.42}}, {"charges": "−1/−2", "eV": {"HSE06": 4.85, "HISS": 5.49, "TASK": 4.57}, "against amorphous ZrO₂": {"in the gap": ["HSE06", "HISS", "TASK"]}, "in_HSE06": {"both_charges_can_be_the_lowest": true, "mass_weighted_distortion_angstrom_root_u": 3.8, "from the edges of amorphous ZrO₂, eV": {"over_valence": 4.85, "under_conduction": 0.21}, "from the edges of amorphous Al₂O₃, eV": {"over_valence": 4.89, "under_conduction": 0.54}, "at the fixed atoms of charge −2": {"vertical_level_eV": 4.11, "relaxation_energy_eV": 0.75}, "eV in a cell of twice the area": 4.74}}], "U = E(q+1) + E(q−1) − 2E(q), in eV, by q": {"0": {"HSE06": 0.38, "HISS": 0.55, "r²SCAN": 0.18}, "−1": {"HSE06": 0.27, "HISS": 0.22, "TASK": 0.61}}, "charge_states": [{"charge": "+2", "formation_energy_eV": {"HSE06": -2.31, "HISS": -3.13, "r²SCAN": -0.58}, "in_HSE06": {"net_spin_moment_mu_B": 0, "atoms": [{"atom": "Zr2", "bonds_angstrom": {"O210": 1.98, "O226": 2.006, "O221": 2.077, "O247": 2.085, "O50": 2.139}, "iao_charge": 1.66, "iao_charge_in_the_clean_stack": 1.62}, {"atom": "Zr24", "bonds_angstrom": {"O242": 2.022, "O94": 2.053, "O64": 2.059, "O106": 2.09, "O238": 2.169, "O210": 2.237}, "iao_charge": 1.69, "iao_charge_in_the_clean_stack": 1.66}, {"atom": "Zr12", "bonds_angstrom": {"O53": 2.035, "O104": 2.092, "O64": 2.115, "O93": 2.133, "O54": 2.146, "O210": 2.159}, "iao_charge": 1.63, "iao_charge_in_the_clean_stack": 1.6}, {"atom": "Zr4", "bonds_angstrom": {"O77": 2.049, "O250": 2.119, "O41": 2.133, "O54": 2.133, "O114": 2.162, "O246": 2.26, "O234": 2.509}, "iao_charge": 1.61, "iao_charge_in_the_clean_stack": 1.61}, {"atom": "O53", "bonds_angstrom": {"Zr27": 2.0, "Zr12": 2.035}, "bond_angles_degrees": [123.5], "iao_charge": -0.79, "iao_charge_in_the_clean_stack": -0.8}, {"atom": "Zr7", "bonds_angstrom": {"O102": 2.044, "O249": 2.055, "O84": 2.076, "O207": 2.115, "O109": 2.177, "O193": 2.237, "O114": 2.717}, "iao_charge": 1.56, "iao_charge_in_the_clean_stack": 1.57}, {"atom": "O52", "bonds_angstrom": {"Zr9": 2.098, "Zr5": 2.121, "Zr36": 2.342, "Zr16": 2.344}, "bond_angles_degrees": [93.5, 98.6, 103.5, 104.8, 122.1, 136.4], "iao_charge": -0.81, "iao_charge_in_the_clean_stack": -0.8}, {"atom": "Zr16", "bonds_angstrom": {"O175": 1.977, "O70": 2.056, "O84": 2.091, "O72": 2.164, "O59": 2.205, "O52": 2.344}, "iao_charge": 1.63, "iao_charge_in_the_clean_stack": 1.61}], "distances_across_the_defect_angstrom": {"Zr24–Zr12": 3.45, "Zr2–Zr12": 3.68, "Zr2–Zr24": 3.83}, "new_bonds_angstrom": {"Zr4–O234": 2.51, "Zr19–O215": 2.23, "Zr24–O210": 2.24, "Zr31–O99": 2.43, "Zr36–O52": 2.34}, "broken_bonds_angstrom": {"Zr4–O53": 3.01, "Zr7–O52": 3.53, "Zr16–O99": 2.92, "Zr17–O210": 4.01, "Zr20–O194": 2.9, "Zr33–O215": 2.91, "Zr36–O184": 3.23, "Zr40–O50": 3.28}, "largest_move_of_a_host_atom_angstrom": {"within 5 Å": 1.78, "beyond": 0.79}, "localised_orbitals": [{"eV": 4.7, "spin": "both", "filling": 0.0, "share_on_the_near_atoms": 0.42, "largest_shares": {"Zr2": 0.25, "Zr15": 0.1, "Zr17": 0.08, "Zr40": 0.07}}], "included_correction_for_periodic_images_eV": 0.17, "near_atoms_angstrom": {"O210": [-0.59, 0.22, 0.47], "Zr24": [1.31, 1.21, 1.12], "Zr2": [-1.33, -1.56, 0.91], "Zr12": [-1.51, 1.69, -0.82], "O106": [2.34, 0.76, -0.64], "O64": [-0.07, 2.58, 0.46], "O247": [0.39, -1.96, 2.02], "O238": [2.56, -0.52, 1.51], "O54": [0.07, 2.04, -2.23], "O104": [-2.06, 0.3, -2.28], "O226": [-1.84, -2.43, -0.82], "O242": [1.04, 0.64, 3.04], "O50": [-3.35, -0.97, 0.53], "O56": [0.78, 0.0, -3.48], "Zr9": [2.14, 1.29, -2.55], "Al134": [1.7, -1.12, 3.0], "Zr29": [3.57, -1.04, -0.14], "O93": [-3.48, 1.61, -0.02], "O94": [2.3, 2.88, 1.79], "O221": [-2.61, -2.74, 2.05], "O53": [-2.3, 3.48, -1.34], "O250": [2.19, 3.38, -2.68], "O41": [0.21, 4.89, -0.96], "Zr4": [0.2, 4.06, -2.92], "O246": [-1.52, 2.99, -3.92], "O52": [3.2, 0.49, -4.18], "O72": [4.27, 2.02, -2.53], "Zr5": [1.75, -0.56, -5.31], "O249": [0.52, 1.19, -5.63], "Zr27": [-3.73, 4.41, -0.29], "O59": [-4.42, 2.44, -3.31], "O77": [-0.96, -5.26, -3.04], "Zr36": [4.76, -1.23, -3.93], "O234": [1.73, -5.02, -3.44], "O114": [0.71, 4.07, -5.02], "Zr16": [4.84, 2.11, -4.62], "O84": [3.24, 3.05, -5.59], "Zr7": [1.75, 2.32, -6.83], "O207": [2.77, 0.48, -6.98], "O175": [5.41, 0.34, -5.3], "O70": [-4.75, 3.17, -5.67], "O193": [0.57, 1.27, -8.41], "O102": [1.29, 4.18, -7.56], "O109": [2.83, 2.44, -8.71]}}, "change of HSE06's formation energy in a cell of twice the area, eV": -1.06}, {"charge": "+1", "formation_energy_eV": {"HSE06": 2.08, "HISS": 1.94, "r²SCAN": 2.94}, "in_HSE06": {"net_spin_moment_mu_B": 1, "atoms": [{"atom": "Zr2", "bonds_angstrom": {"O210": 1.905, "O221": 2.007, "O226": 2.016, "O247": 2.101, "O50": 2.296}, "iao_charge": 1.59, "iao_charge_in_the_clean_stack": 1.62}, {"atom": "Zr24", "bonds_angstrom": {"O64": 2.037, "O94": 2.05, "O242": 2.06, "O106": 2.101, "O238": 2.159}, "iao_charge": 1.44, "iao_charge_in_the_clean_stack": 1.66}, {"atom": "Zr12", "bonds_angstrom": {"O53": 2.014, "O210": 2.055, "O104": 2.097, "O64": 2.15, "O54": 2.152, "O93": 2.159}, "iao_charge": 1.6, "iao_charge_in_the_clean_stack": 1.6}, {"atom": "Zr39", "bonds_angstrom": {"O74": 2.046, "O197": 2.09, "O192": 2.173, "O94": 2.178, "O83": 2.225, "O110": 2.298, "O178": 2.394}, "iao_charge": 1.49, "iao_charge_in_the_clean_stack": 1.63}, {"atom": "Zr17", "bonds_angstrom": {"O50": 2.06, "O197": 2.083, "O85": 2.119, "O201": 2.135, "O93": 2.227, "O81": 2.289}, "iao_charge": 1.73, "iao_charge_in_the_clean_stack": 1.7}, {"atom": "O210", "bonds_angstrom": {"Zr2": 1.905, "Zr12": 2.055}, "bond_angles_degrees": [127.9], "iao_charge": -0.75, "iao_charge_in_the_clean_stack": -0.76}, {"atom": "Zr40", "bonds_angstrom": {"O90": 1.991, "O104": 2.063, "O179": 2.15, "O47": 2.162, "O89": 2.193, "O226": 2.322}, "iao_charge": 1.64, "iao_charge_in_the_clean_stack": 1.64}, {"atom": "O50", "bonds_angstrom": {"Zr17": 2.06, "Zr15": 2.086, "Zr2": 2.296}, "bond_angles_degrees": [87.8, 111.1, 134.9], "iao_charge": -0.81, "iao_charge_in_the_clean_stack": -0.82}], "distances_across_the_defect_angstrom": {"Zr2–Zr12": 3.56, "Zr24–Zr12": 3.84, "Zr2–Zr24": 4.24}, "new_bonds_angstrom": {"Zr22–O94": 2.53, "O115–Al168": 2.15}, "broken_bonds_angstrom": {"Zr17–O210": 2.96, "Zr40–O50": 3.03}, "largest_move_of_a_host_atom_angstrom": {"within 5 Å": 0.77, "beyond": 0.67}, "hirshfeld_spins": {"Zr24": 0.43, "Zr39": 0.28}, "hyperfine_couplings_MHz": [{"atom": "Zr24", "isotope": "Zr-91", "isotropic": -205.6, "principal_values": [-228.1, -200.1, -188.7]}, {"atom": "Zr39", "isotope": "Zr-91", "isotropic": -37.8, "principal_values": [-65.1, -30.1, -18.1]}, {"atom": "O94", "isotope": "O-17", "isotropic": -6.1, "principal_values": [-17.1, -1.0, -0.3]}, {"atom": "O197", "isotope": "O-17", "isotropic": -5.6, "principal_values": [-9.8, -3.6, -3.4]}], "localised_orbitals": [{"eV": 2.94, "spin": "up", "filling": 1.0, "share_on_the_near_atoms": 0.47, "largest_shares": {"Zr24": 0.36, "Zr39": 0.23, "O94": 0.08}}, {"eV": 4.9, "spin": "down", "filling": 0.0, "share_on_the_near_atoms": 0.43, "largest_shares": {"Zr24": 0.2, "Zr39": 0.15, "Zr2": 0.06, "Zr19": 0.05}}, {"eV": 5.03, "spin": "up", "filling": 0.0, "share_on_the_near_atoms": 0.45, "largest_shares": {"Zr2": 0.23, "Zr15": 0.11, "Zr17": 0.08, "Zr40": 0.05}}, {"eV": 5.06, "spin": "down", "filling": 0.0, "share_on_the_near_atoms": 0.37, "largest_shares": {"Zr2": 0.17, "Zr15": 0.09, "Zr17": 0.08, "Zr39": 0.05}}], "included_correction_for_periodic_images_eV": 0.01, "near_atoms_angstrom": {"O210": [-1.45, 0.45, 0.94], "Zr2": [-1.37, -1.45, 1.02], "O64": [0.23, 2.3, 0.35], "Zr12": [-1.5, 1.64, -0.73], "O106": [2.23, 0.42, -0.76], "Zr24": [1.85, 1.32, 1.1], "O247": [0.47, -1.92, 1.93], "O54": [-0.03, 1.88, -2.28], "O104": [-2.0, 0.22, -2.19], "O226": [-1.7, -2.43, -0.71], "O238": [2.78, -0.59, 1.46], "O242": [1.34, 0.68, 3.0], "Zr9": [1.97, 1.21, -2.58], "O56": [0.65, -0.16, -3.52], "Al134": [1.82, -1.1, 2.93], "O50": [-3.54, -1.08, 0.39], "Zr29": [3.64, -1.11, -0.27], "O93": [-3.59, 1.76, -0.2], "Zr40": [-2.89, -1.61, -2.53], "O221": [-2.55, -2.66, 2.1], "O53": [-1.99, 3.48, -1.39], "O94": [2.22, 3.19, 1.85], "Zr17": [-4.37, 0.48, 1.45], "O90": [-1.63, -2.6, -3.71], "Zr15": [-3.81, -3.14, 0.36], "O81": [-3.69, 1.91, 3.1], "O85": [5.19, 0.23, -0.08], "O47": [-4.68, -0.41, -2.67], "O179": [-4.22, -3.01, -1.59], "O201": [-4.69, -1.03, 2.92], "O83": [3.15, 4.67, -0.04], "Zr39": [4.33, 3.38, 1.33], "O197": [5.04, 1.6, 2.18], "O110": [-4.46, 3.95, 1.57], "O192": [5.28, 3.27, -0.62], "O178": [3.96, 3.28, 3.7], "O89": [-4.2, -2.58, -3.99], "O74": [4.4, 5.26, 2.12]}}, "change of HSE06's formation energy in a cell of twice the area, eV": -0.05, "higher_forms_without_the_electronic_search": {"r²SCAN": [{"eV_higher": 0.15, "net_spin_moment_mu_B": 1}]}}, {"charge": "0", "formation_energy_eV": {"HSE06": 6.29, "HISS": 6.67, "r²SCAN": 6.44}, "in_HSE06": {"net_spin_moment_mu_B": 0, "atoms": [{"atom": "Zr2", "bonds_angstrom": {"O210": 2.008, "O226": 2.056, "O247": 2.119, "O221": 2.136, "O50": 2.362}, "iao_charge": 1.41, "iao_charge_in_the_clean_stack": 1.62}, {"atom": "Zr24", "bonds_angstrom": {"O106": 2.032, "O64": 2.037, "O242": 2.06, "O94": 2.125, "O238": 2.144}, "iao_charge": 1.37, "iao_charge_in_the_clean_stack": 1.66}, {"atom": "Zr12", "bonds_angstrom": {"O64": 2.102, "O53": 2.113, "O104": 2.113, "O93": 2.174, "O210": 2.189, "O54": 2.222}, "iao_charge": 1.37, "iao_charge_in_the_clean_stack": 1.6}], "distances_across_the_defect_angstrom": {"Zr2–Zr12": 3.18, "Zr24–Zr12": 3.47, "Zr2–Zr24": 3.64}, "largest_move_of_a_host_atom_angstrom": {"within 5 Å": 0.11, "beyond": 0.05}, "localised_orbitals": [{"eV": 3.44, "spin": "both", "filling": 1.0, "share_on_the_near_atoms": 0.88, "largest_shares": {"Zr2": 0.23, "Zr24": 0.23, "Zr12": 0.18, "O210": 0.05}}, {"eV": 5.2, "spin": "both", "filling": 0.0, "share_on_the_near_atoms": 0.34, "largest_shares": {"Zr2": 0.17, "Zr15": 0.06, "Zr20": 0.04, "Zr24": 0.04}}], "included_correction_for_periodic_images_eV": 0.0, "near_atoms_angstrom": {"Zr2": [-1.29, -1.22, 0.94], "Zr24": [1.52, 1.1, 1.04], "Zr12": [-1.48, 1.54, -0.64], "O64": [0.09, 2.42, 0.45], "O210": [-2.08, 0.6, 1.25], "O106": [2.5, 0.67, -0.69], "O247": [0.4, -1.93, 2.01], "O54": [0.0, 1.85, -2.26], "O104": [-2.01, 0.22, -2.2], "O226": [-1.64, -2.42, -0.7], "O238": [2.66, -0.67, 1.43], "O242": [1.22, 0.6, 3.02], "Zr9": [1.98, 1.19, -2.58], "O56": [0.68, -0.19, -3.52], "Al134": [1.78, -1.16, 2.96], "O50": [-3.5, -1.1, 0.14], "Zr29": [3.67, -1.09, -0.25], "O93": [-3.61, 1.92, -0.35], "O221": [-2.52, -2.56, 2.05], "O94": [2.41, 2.88, 1.77], "O53": [-1.79, 3.53, -1.28]}}, "change of HSE06's formation energy in a cell of twice the area, eV": -0.01, "higher_forms_without_the_electronic_search": {"HSE06": [{"eV_higher": 0.11, "net_spin_moment_mu_B": 0, "new_bonds_angstrom": {"Zr22–O94": 2.38}}], "r²SCAN": [{"eV_higher": 0.03, "net_spin_moment_mu_B": 0}]}}, {"charge": "−1", "formation_energy_eV": {"HSE06": 10.87, "HISS": 11.94, "r²SCAN": 10.13}, "in_HSE06": {"net_spin_moment_mu_B": 1, "atoms": [{"atom": "Zr2", "bonds_angstrom": {"O210": 1.989, "O226": 2.078, "O221": 2.082, "O247": 2.123, "O50": 2.341}, "iao_charge": 1.44, "iao_charge_in_the_clean_stack": 1.62}, {"atom": "Zr24", "bonds_angstrom": {"O64": 2.054, "O106": 2.087, "O94": 2.11, "O242": 2.131, "O238": 2.143}, "iao_charge": 1.2, "iao_charge_in_the_clean_stack": 1.66}, {"atom": "Zr12", "bonds_angstrom": {"O53": 2.087, "O64": 2.113, "O104": 2.128, "O93": 2.15, "O210": 2.169, "O54": 2.219}, "iao_charge": 1.44, "iao_charge_in_the_clean_stack": 1.6}], "distances_across_the_defect_angstrom": {"Zr2–Zr12": 3.23, "Zr24–Zr12": 3.79, "Zr2–Zr24": 4.07}, "new_bonds_angstrom": {"Zr22–O94": 2.42}, "largest_move_of_a_host_atom_angstrom": {"within 5 Å": 0.55, "beyond": 0.27}, "hirshfeld_spins": {"Zr2": 0.36, "Zr12": 0.31}, "hyperfine_couplings_MHz": [{"atom": "Zr2", "isotope": "Zr-91", "isotropic": -173.2, "principal_values": [-217.5, -154.9, -147.2]}, {"atom": "Zr12", "isotope": "Zr-91", "isotropic": -65.1, "principal_values": [-102.2, -49.3, -43.7]}, {"atom": "Zr24", "isotope": "Zr-91", "isotropic": 65.0, "principal_values": [59.3, 64.8, 71.0]}, {"atom": "O221", "isotope": "O-17", "isotropic": -26.6, "principal_values": [-35.4, -22.3, -22.2]}], "localised_orbitals": [{"eV": 3.42, "spin": "up", "filling": 1.0, "share_on_the_near_atoms": 0.78, "largest_shares": {"Zr2": 0.23, "Zr12": 0.18, "Zr24": 0.12, "Zr39": 0.05}}, {"eV": 3.81, "spin": "down", "filling": 1.0, "share_on_the_near_atoms": 0.5, "largest_shares": {"Zr24": 0.36, "Zr39": 0.22, "O94": 0.06}}, {"eV": 3.98, "spin": "up", "filling": 1.0, "share_on_the_near_atoms": 0.47, "largest_shares": {"Zr39": 0.22, "Zr24": 0.18, "Zr2": 0.09, "Zr12": 0.07}}, {"eV": 5.44, "spin": "up", "filling": 0.0, "share_on_the_near_atoms": 0.55, "largest_shares": {"Zr2": 0.25, "Zr12": 0.08, "O247": 0.04, "Zr17": 0.04}}, {"eV": 5.5, "spin": "down", "filling": 0.0, "share_on_the_near_atoms": 0.38, "largest_shares": {"Zr2": 0.11, "Zr12": 0.07, "Zr24": 0.06, "Zr11": 0.04}}], "included_correction_for_periodic_images_eV": 0.05, "near_atoms_angstrom": {"Zr2": [-1.31, -1.27, 0.96], "Zr12": [-1.53, 1.52, -0.63], "O64": [0.18, 2.24, 0.37], "O106": [2.25, 0.32, -0.81], "O210": [-1.99, 0.57, 1.26], "Zr24": [1.87, 1.26, 1.02], "O247": [0.46, -1.9, 1.96], "O54": [-0.06, 1.8, -2.27], "O104": [-2.08, 0.22, -2.23], "O226": [-1.68, -2.49, -0.68], "O238": [2.8, -0.62, 1.45], "O242": [1.4, 0.7, 3.01], "Zr9": [1.93, 1.17, -2.57], "O56": [0.63, -0.22, -3.54], "Al134": [1.84, -1.07, 2.93], "O50": [-3.51, -1.1, 0.17], "Zr29": [3.69, -1.14, -0.28], "O93": [-3.63, 1.85, -0.29], "O221": [-2.51, -2.58, 2.05], "O53": [-1.9, 3.42, -1.4], "O94": [2.16, 3.17, 1.86]}}, "change of HSE06's formation energy in a cell of twice the area, eV": -0.18, "higher_forms_without_the_electronic_search": {"r²SCAN": [{"eV_higher": 0.2, "net_spin_moment_mu_B": 1, "new_bonds_angstrom": {"Zr22–O94": 2.71}}]}}, {"charge": "−2", "formation_energy_eV": {"HSE06": 15.73, "HISS": 17.43}, "in_HSE06": {"net_spin_moment_mu_B": 0, "atoms": [{"atom": "Zr2", "bonds_angstrom": {"O226": 2.052, "O210": 2.067, "O247": 2.095, "O221": 2.168, "O50": 2.535}, "iao_charge": 1.29, "iao_charge_in_the_clean_stack": 1.62}, {"atom": "Zr24", "bonds_angstrom": {"O64": 2.047, "O106": 2.095, "O94": 2.116, "O242": 2.141, "O238": 2.147}, "iao_charge": 1.2, "iao_charge_in_the_clean_stack": 1.66}, {"atom": "Zr12", "bonds_angstrom": {"O64": 2.118, "O104": 2.142, "O210": 2.155, "O93": 2.171, "O53": 2.244, "O54": 2.272}, "iao_charge": 1.34, "iao_charge_in_the_clean_stack": 1.6}], "distances_across_the_defect_angstrom": {"Zr2–Zr12": 3.04, "Zr24–Zr12": 3.68, "Zr2–Zr24": 3.92}, "new_bonds_angstrom": {"Zr22–O94": 2.47}, "largest_move_of_a_host_atom_angstrom": {"within 5 Å": 0.59, "beyond": 0.27}, "hirshfeld_spins": {"Zr2": 0.12, "Zr19": -0.07, "Zr12": 0.05, "Zr39": -0.04}, "localised_orbitals": [{"eV": 3.68, "spin": "down", "filling": 1.0, "share_on_the_near_atoms": 0.68, "largest_shares": {"Zr24": 0.23, "Zr2": 0.15, "Zr12": 0.11, "Zr39": 0.1}}, {"eV": 3.76, "spin": "up", "filling": 1.0, "share_on_the_near_atoms": 0.73, "largest_shares": {"Zr2": 0.21, "Zr24": 0.18, "Zr12": 0.16, "Zr39": 0.08}}, {"eV": 4.16, "spin": "up", "filling": 1.0, "share_on_the_near_atoms": 0.62, "largest_shares": {"Zr2": 0.19, "Zr24": 0.17, "Zr39": 0.14, "Zr12": 0.12}}, {"eV": 4.36, "spin": "down", "filling": 1.0, "share_on_the_near_atoms": 0.53, "largest_shares": {"Zr39": 0.16, "Zr2": 0.15, "Zr12": 0.13, "Zr24": 0.1}}], "included_correction_for_periodic_images_eV": 0.15, "near_atoms_angstrom": {"Zr2": [-1.19, -1.3, 0.9], "Zr12": [-1.54, 1.36, -0.55], "O64": [0.13, 2.26, 0.41], "Zr24": [1.8, 1.24, 0.99], "O106": [2.25, 0.28, -0.82], "O210": [-2.11, 0.49, 1.34], "O247": [0.51, -1.92, 1.96], "O54": [-0.06, 1.73, -2.24], "O226": [-1.66, -2.53, -0.68], "O104": [-2.14, 0.24, -2.27], "O238": [2.81, -0.6, 1.46], "O242": [1.36, 0.69, 3.01], "Zr9": [1.93, 1.16, -2.57], "O56": [0.64, -0.25, -3.55], "Al134": [1.85, -1.07, 2.93], "O50": [-3.54, -1.11, -0.02], "Zr29": [3.67, -1.15, -0.28], "O93": [-3.64, 1.83, -0.27], "O221": [-2.59, -2.49, 2.03], "O53": [-1.88, 3.42, -1.36], "O94": [2.18, 3.13, 1.87]}}, "change of HSE06's formation energy in a cell of twice the area, eV": -0.3}], "to_add_to_HSE06's_formation_energies_eV": {"with O from amorphous ZrO₂ that is in equilibrium with the element Zr": -5.16}, "charges_tried_and_not_held": {"TASK": {"+1": "the charge or a change of bonds went elsewhere in the stack"}, "r²SCAN": {"−2": "an electron lay in the stack's own empty states, wholly or in part"}}, "agreement_of_the_functionals": {"formation_energies_of_one_sign": "5 of 5"}, "run_times": ["r²SCAN relaxation in our DFT code, 14 runs (249 to 250 atoms): 46 to 2,079 s each on 16 vCPUs (AMD EPYC, Intel Xeon).", "search of the defect's forms with the learned potential PET-MAD, 2 runs (249 atoms): 376 to 553 s each on 16 vCPUs (Intel Xeon).", "r²SCAN single point with a search for lower states in our DFT code, 5 runs (249 to 250 atoms): 138 to 680 s each on 16 vCPUs (AMD EPYC, Intel Xeon, Intel Xeon 6975P-C).", "r²SCAN rough single points on the proposed forms in our DFT code (249 atoms): 76 s on 16 vCPUs (AMD EPYC 9755).", "relaxations with a learned potential, and not DFT, 8 runs (249 atoms): 6 to 17 s each on one shared H100.", "HSE06 relaxation in our DFT code (250 atoms): 357 s on 16 vCPUs (AMD EPYC).", "HSE06 single point with a search for lower states in our DFT code (250 atoms): 613 s on 32 vCPUs (AMD EPYC).", "HSE06 relaxation in our DFT code, 14 runs (249 to 500 atoms): 17 to 173 s each on one H100.", "HSE06 single point with a search for lower states in our DFT code, 11 runs (249 atoms): 34 to 134 s each on one H100.", "HISS single point with a search for lower states in our DFT code, 5 runs (249 atoms): 53 to 120 s each on one H100.", "HISS single point with a search for lower states in our DFT code (250 atoms): 638 s on 32 vCPUs (AMD EPYC).", "TASK single point with a search for lower states in our DFT code, 5 runs (249 to 250 atoms): 159 to 1,137 s each on 16 vCPUs (AMD EPYC).", "TASK single point with a search for lower states in our DFT code (249 atoms): 59 s on one H100.", "r²SCAN relaxation in our DFT code (250 atoms): 14 s on one H100."]}